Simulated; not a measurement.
{"formula": "AgIn2S3Cl", "space_group": "R-3m", "property": "Bader charges", "method": {"name": "r²SCAN, with Bader's analysis of the density", "program": "our DFT code", "known_error": "In our tests on over 100 crystals, our DFT code's and VASP's mean charges of an element differed by 0.01 e in the median, and by about 0.3 e at most, in perchlorates, where our DFT code's match a calculation with all the electrons."}, "notes": ["A Bader charge is not an oxidation state: in a salt it's usually smaller, and in an alloy it also counts how the atoms share the space.", "Our own script averages the atoms' charges, and gives any maximum of the density on a bond between two like atoms of a non-metal or metalloid to those atoms.", "The remaining notes are on the crystal's structure and ground state.", "r²SCAN puts Cu's and Ag's filled d levels too high, so such a compound's gap is typically 0.6 to 1.1 eV too narrow, and can close."], "values": {"mean_charges_e": {"Ag": 0.46, "In": 1.47, "S": -0.91, "Cl": -0.68}, "mean_basin_volumes_Å3": {"Ag": 21.8, "In": 15.5, "S": 27.0, "Cl": 29.3}}, "structure": {"cell": {"a": 7.816, "c": 18.511}, "sites": [["Ag", "6c", 0, 0, 0.4152], ["In", "3a", 0, 0, 0], ["In", "9d", 0.5, 0, 0.5], ["S", "18h", 0.1506, 0.8494, 0.0903], ["Cl", "6c", 0, 0, 0.2542]], "relaxed_in": "r²SCAN", "starting_structure": "a calculated one from the Materials Project"}, "ground_state": {"method": "r²SCAN", "program": "our DFT code", "energy_above_hull_meV_per_atom": 0, "magnetic_order": "none"}, "run_times": {"this_property": ["Our DFT code, r²SCAN single point with Bader charges (14 atoms, 5×5×5 k-mesh): 28 s on 4 vCPUs (Intel Xeon)."]}}